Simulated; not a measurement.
{"formula": "BaOsO5", "space_group": "Imm2", "property": "relaxed structure and formation energy", "method": {"name": "r²SCAN", "program": "dft", "known_error": "On oxides and halides in our tests, it missed measured formation enthalpies by 0.07 eV per atom and volumes by 1% on average. Its competing phases and elements may have used any of our builds. Put on one zero, their energies agreed within 0.13 meV per atom in nine of ten, but about one magnetic run in fifty ended in another state."}, "notes": ["A learned potential took the relaxation's first steps, and DFT finished it. No distortion of lower symmetry was looked for, except any that an order of spins or orbitals brings, so the crystal may be unstable against one.", "The values with spin–orbit coupling rest on a further run, with no atom moved. All the others leave it out.", "The hull is built from a list of measured and predicted phases of these elements, in the same method. Most of those were relaxed by a learned potential and then loosely by DFT, which in a few left the potential's cell as it was.", "In our tests the cohesive energies of 22 transition metals missed by 0.4 eV per atom on average, and a compound carries its elements' errors in proportion.", "A label such as O1 counts that element's sites, in the structure's order.", "The formation energy is relative to bcc Ba, hcp Os and O₂ molecules.", "The gap in r²SCAN is typically 20 to 30% too narrow, by our tests."], "structure": {"cell": {"a": 6.467, "b": 8.643, "c": 4.605}, "sites": [["Ba", "2a", 0, 0, 0], ["Os", "2b", 0, 0.5, 0.0698], ["O", "2b", 0, 0.5, 0.4451], ["O", "4c", 0.2254, 0, 0.4954], ["O", "4d", 0, 0.3034, 0.9586]], "relaxed_in": "r²SCAN", "before_relaxation": {"source": "a calculated one from the Alexandria database", "space_group": "Imm2", "cell": {"a": 6.575, "b": 8.761, "c": 4.682}, "sites": [["Ba", "2a", 0, 0, 0], ["Os", "2b", 0, 0.5, 0.0702], ["O", "2b", 0, 0.5, 0.4444], ["O", "4c", 0.2261, 0, 0.4933], ["O", "4d", 0, 0.3023, 0.9638]]}}, "values": {"formation_energy_eV_per_atom": -1.681, "energy_above_hull_meV_per_atom": 50, "cohesive_energy_eV_per_atom": 5.16, "band_gap_eV": 1.66, "gap_is_direct": true, "least_direct_gap_eV": 1.66, "density_g_per_cm3": 5.26, "volume_Å3_per_atom": 18.38, "magnetic_order": "none", "formation_energy_with_spin_orbit_eV_per_atom": -1.679, "band_gap_with_spin_orbit_eV": 1.62, "least_direct_gap_with_spin_orbit_eV": 1.62, "dimensions_of_bonding": 3, "is_polar": true, "nearest_neighbours_Å": {"Os–O": 1.73, "Ba–O": 2.63}, "neighbours": {"Ba": "8 O (6 at 2.63 to 2.74 and 2 at 3.24 Å) [BaO₈ hexagonal bipyramid]", "Os": "5 O (1 at 1.73, 2 at 1.77 and 2 at 1.81 Å) [OsO₅ square pyramid]", "O1": "1 Os at 1.73 Å and 2 Ba at 3.24 Å", "O2": "1 Os at 1.81 Å and 2 Ba at 2.71 and 2.74 Å", "O3": "1 Os at 1.77 Å and 1 Ba at 2.63 Å"}, "shortest_distances_of_other_pairs_Å": {"Ba–Os": 3.79}, "lowest_mixture_of_other_formulas": [{"formula": "Ba2OsO6", "space_group": "P-3m1", "share_of_atoms": 0.643, "formation_energy_eV_per_atom": -2.123, "structure_is_from": "our own calculations"}, {"formula": "OsO4", "space_group": "C2/c", "share_of_atoms": 0.357, "formation_energy_eV_per_atom": -1.023, "structure_is_from": "the Materials Project"}], "energy_above_that_mixture_meV_per_atom": 49}, "notes_on_the_results": {"notes": ["Through its 8 O, Ba shares edges with 2 Ba and 2 Os, and corners with 2 Ba and 4 Os. Through its 5 O, Os shares edges with 2 Ba, and corners with 4 Ba.", "The crystal lies 50 meV per atom above another structure of this formula, one from our own calculations in space group R32. That structure has a formation energy of −1.731 eV per atom and 15.0 Å³ per atom, and is listed with 7 atoms in its primitive cell. On its own mesh of k-points, that structure's gap is 2.2 eV in r²SCAN.", "The relaxed crystal is itself among the listed phases, one from Alexandria.", "No moments survive from a start with parallel spins.", "The band gap is direct, at Γ."]}, "run_times": {"relaxation_and_ground_state": ["The learned potential PET-MAD, first guess at the structure, which DFT may not use (7 atoms): 15 s on 4 vCPUs (AMD EPYC).", "r²SCAN single point, 3 runs (7 atoms): from 3 s (45 k-points) to 7 s (72 k-points, spin-polarised) on 4 vCPUs (AMD EPYC), summing to 16 s.", "r²SCAN relaxation (7 atoms, 72 k-points, 6 steps): 6 s on 4 vCPUs (AMD EPYC).", "r²SCAN single point with band energies, 2 runs (7 atoms, 72 k-points): 5 s (bands at 4 k-points) and 12 s (bands at 102 k-points) on 4 vCPUs.", "r²SCAN+SOC single point with band energies (7 atoms, 45 k-points, bands at 11 k-points): 6 s on 4 vCPUs (AMD EPYC).", "Together these used 4.0 vCPU-minutes."]}}